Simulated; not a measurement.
{"formula": "YPt2In", "space_group": "P2_1/m", "property": "optical response and colour of a metal", "method": {"name": "r²SCAN", "program": "dft", "known_error": "In our tests on 21 metals, its reflectance near 633 nm missed the measured one by 4 percentage points in the median, but by 19 to 28 in copper, TiN and AuAl₂, and in an earlier test by 38 in VN."}, "notes": ["The spectrum is that of independent particles, without local fields or spin–orbit coupling. The free electrons' damping isn't calculated, but taken as 0.1 eV. The transitions between bands are smeared by 0.1 eV, and their lifetimes, which would smooth peaks and dips, are left out.", "A reflectance is a flat surface's at normal incidence, and the colour is that of its mirror reflection in daylight. They and ε are means over polarisations. The film is free-standing and has that mean ε, and the sunlight is AM1.5G. The sphere is far smaller than the wavelength, and a value for a range is a mean over photon energy.", "The lowest plasmon is taken as the first energy at which ε₁ rises through zero with an ε₂ under 2, or under 5 if that zero is sharp. The strongest peak of energy loss can lie far higher. Over 8 eV ε₁ often grazes zero, so the plasmon can be many eV wide, and another zero could have counted. Its energy hasn't been tested against measurement."], "caution": "The crystal's structure or ground state is in some doubt; see the notes after the results.", "structure": {"cell": {"a": 5.66, "b": 4.353, "c": 6.981, "beta": 110.13}, "sites": [["Y", "2e", 0.2278, 0.25, 0.4289], ["Pt", "2e", 0.6585, 0.25, 0.8225], ["Pt", "2e", 0.6697, 0.25, 0.2634], ["In", "2e", 0.1732, 0.25, 0.9107]], "relaxed_in": "r²SCAN", "starting_structure": "a calculated one from the Alexandria database"}, "values": {"unscreened_plasma_energy_of_free_electrons_eV": 4.57, "least_unscreened_plasma_energy_over_polarisations_eV": 3.08, "polarisation_of_plasmon_and_onset": "in the direction in which the crystal conducts best", "lowest_plasmon_eV": 12.53, "interband_onset_eV": null, "reflectance_percent": {"450 nm": 54, "550 nm": 57, "633 nm": 57, "650 nm": 57}, "permittivity_at_633_nm": {"ε1": -3.5, "ε2": 19}, "interband_ε2": {"0.5 eV": 52, "0.75 eV": 49, "1 eV": 41, "1.25 eV": 31, "1.5 eV": 24, "2 eV": 19, "3 eV": 11, "5 eV": 6.6}, "plasmonic_quality_−ε1/ε2_at_633_nm": 0.18, "colour_CIELAB": {"L*": 80, "a*": 0, "b*": 3, "C*": 3}, "sunlight_absorbed_by_an_opaque_piece_percent": 37, "daylight_through_a_10_nm_film_percent": 25, "width_of_hyperbolic_range_eV": 0.0, "absorption_of_a_small_sphere_in_water_um2_per_um3": {"400 to 700 nm": 18, "700 to 1350 nm": 4.5}, "mean_interband_ε2_from_800_to_2500_nm": 39}, "ground_state": {"method": "r²SCAN", "program": "dft", "energy_above_hull_meV_per_atom": 38, "magnetic_order": "none"}, "notes_on_the_results": {"notes": ["The free electrons' plasma energy is 4.57 eV (6.2 along b, 3.8 at 8° from a and 3.1 nearly perpendicular to the ab plane). The plasmon is given for light polarised in the direction in which the crystal conducts best. That polarisation's ε₁ first rises through zero at 6.93 eV, but with an ε₂ of 4.8 that is too damped to count as a plasmon. With such a loss a zero counts only if its width is under a fifth of its energy, and this one's width is more than that energy. The lowest zero that is sharp, or has little loss, is the plasmon at 12.53 eV.", "For light polarised in the direction in which the crystal conducts best, the ε₂ of the transitions between bands is already over 1 at 0.3 eV, the lowest energy that is looked at, so no onset is given. A clear window, in which it stays under 1 just above the plasmon, is looked for only where the plasmon lies under 5 eV.", "At 633 nm, by axis, ε is −6.5 + 27i at 15° from c, −5.4 + 13i along b and 1.5 + 19i at 35° from a. Depending on the polarisation, the reflectance runs from 51 to 63%, a contrast of 12 points.", "The absorption of a small sphere of it in water has no strong, clear peak between 0.5 and 5 eV, but rises to 69 μm² per μm³ by 5 eV. The sphere's plasmon needs ε₁ near −3.5 and a small ε₂.", "From 4.79 eV to 5.92 eV, ε₁ is negative for one polarisation and positive for another, and that is the widest of several such stretches. But to count as hyperbolic it has to be larger in size than ε₂ in both, and no such range is 0.05 eV wide. Within that stretch it comes nearest at 5.40 eV, where ε is −1.8 + 5.8i along b and 0.95 + 6.3i along c.", "The remaining notes are on the crystal's structure and ground state.", "The crystal lies 38 meV per atom above another structure of this formula, one from the Materials Project in space group P6_3/mmc."]}, "run_times": {"this_property": ["r²SCAN single point with independent-particle optics (8 atoms, 360 k-points, 139 bands, k·p interpolation between the k-points): 2.7 min on 4 vCPUs (AMD EPYC)."]}}